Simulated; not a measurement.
{"formula": "SrPbCr2O8", "space_group": "P-3m1", "property": "refractive index and optical absorption", "method": {"name": "r²SCAN by independent particles, moved to HSE06's gap, without excitons, local fields, phonons or spin–orbit coupling", "program": "dft", "known_error": "In our tests on 54 crystals with direct gaps over 1.2 eV, it missed the refractive index measured below the gap by 3% on average, while Abbe numbers were about a quarter too high, and absorption near the edge was often only half the measured."}, "notes": ["If p, d or f levels of Pb form a band edge, spin–orbit coupling mixes them, which can brighten a weak or forbidden transition, though not one that parity forbids.", "The chromate ion also absorbs light below this gap, by an excitation within the ion, so the gap is no edge of absorption. The onsets and the Abbe number are then too high, and the index too low.", "The onsets share the error of HSE06's gap. We have no test on chromates, and in our tests on 35 oxides of other early transition metals with wide gaps, HSE06 lay 1.0 eV above the measured edge of absorption on average.", "Coordinates of k are in the reciprocal axes of the conventional cell.", "The remaining notes are on the crystal's structure and ground state.", "In a chromate or an alkali metal's vanadate, the gap in r²SCAN can be too wide, as four were by 15 to 23% in our tests."], "caution": "Some of these results are doubtful; see the notes after them.", "values": {"refractive_index_at_long_wavelengths": 2.06, "electronic_permittivity": 4.24, "refractive_index_at_589_nm": 2.17, "refractive_index_at_589_nm_by_polarisation": {"across c": 2.17, "along c": 2.16}, "birefringence_at_long_wavelengths": 0.012, "birefringence_at_589_nm": 0.009, "abbe_number": 12, "onset_of_direct_absorption_at_1_per_μm_eV": 3.68, "onset_above_band_gap_eV": 0.21, "onset_of_direct_absorption_at_10_per_μm_eV": 3.68, "direct_absorption_at_589_nm_per_μm": 0, "efficiency_of_an_ideal_solar_cell_0.5_μm_thick_by_direct_absorption_percent": 0.6}, "structure": {"cell": {"a": 5.642, "c": 7.588}, "sites": [["Sr", "1a", 0, 0, 0], ["Pb", "1b", 0, 0, 0.5], ["Cr", "2d", "1/3", "2/3", 0.1903], ["O", "2d", "1/3", "2/3", 0.9784], ["O", "6i", 0.1731, 0.8269, 0.2598]], "relaxed_in": "r²SCAN", "starting_structure": "a calculated one from the Alexandria database"}, "ground_state": {"method": "r²SCAN", "program": "dft", "energy_above_hull_meV_per_atom": 74, "magnetic_order": "none"}, "notes_on_the_results": {"notes": ["Every transition is moved up by 0.93 eV, which makes the least direct gap 3.68 eV, as in HSE06. The band gap in HSE06 is 3.47 eV, and without phonons nothing is absorbed between the two.", "The transition across r²SCAN's least direct gap, at a point near k = (0.3, 0.32, 0.15), is weak: its Kane energy 2|p|²/m is 0.99 eV, as a mean over polarisations (1.5 across c and 0.03 along c). That is summed over the 2 transitions within about 0.03 eV of the lowest. The first transition at that point whose mean Kane energy is 1 eV or more lies 1.62 eV higher. But absorption is strong just above that gap, so the transition across the least direct gap doesn't describe the edge.", "Up to 11 eV, the mean ε₂, smoothed by 0.1 eV, has 5 peaks, of which the lowest in energy and the most prominent are 3.7 at 3.8 eV, 5.4 at 4.5 eV, 5.2 at 6.5 eV and 5.6 at 7.9 eV.", "Spin–orbit coupling, which is left out, narrows the least direct gap by 0.19 eV, and may move the onsets by as much."]}, "run_times": {"this_property": ["HSE06 single point with band energies (12 atoms, 48 k-points, bands at 5 k-points): 33 s on 16 vCPUs (Intel Xeon).", "r²SCAN single point with independent-particle optics (12 atoms, 100 k-points, 108 bands, k·p interpolation between the k-points): 69 s on 4 vCPUs (Intel Xeon).", "r²SCAN single point with independent-particle optics (12 atoms, 100 k-points, 1 k-point for the optics, 36 empty bands): 18 s on 4 vCPUs (Intel Xeon).", "Together these used 15 vCPU-minutes."]}}